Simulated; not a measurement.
{"what": "Modifying a surface, as before an etch: added O, on bare Al(100)", "coverage": "12 O atoms in the cell, which is 9.4 per nm², or 3/4 for each (1×1) cell of the unreconstructed face", "series": "The coverage changes, through 1, 4, 8, 12, 16, 24 and 32 in the cell.", "method": "Plane-wave PAW DFT in our DFT code, with a smooth cutoff centred on 570 eV, a Γ-centred 3×3 mesh, a dipole correction, and Gaussian smearing of 0.2 eV, extrapolated to zero. Slabs and gases were relaxed in r²SCAN+rVV10. RPBE and rev-vdW-DF2 are single points on the r²SCAN+rVV10 structures and lattice, and of those only rev-vdW-DF2 has dispersion. The cell keeps the untreated lattice, so a modified layer can be strained. Energies have no zero-point, thermal or spin–orbit terms, and none is a barrier. Each slab's energy had a search for lower electronic states, spin-polarised ones included. Each gas is the lowest of a few shapes, in each functional's own lowest spin, which needn't be the measured ground state.", "starting_surface": "Al₈₀, over 127.3 Å². The slab was cut from the bulk crystal, with 5 atomic layers. The lowest 2 are held at the bulk's places.", "search": "Basin hopping with short anneals, on the learned potentials PET-MAD-XS and PET-MAD-S (1.6), which have no spin, tried 18,846 structures, with the added atoms on the surface, in its bonds and beneath it. From the lowest, 200 more were tried on another learned potential. The lowest structures with other added elements were also tried here, first on a learned potential. The surface's own atoms could move, but none was added or lost. A structure didn't count if a molecule had come off, if two like added atoms had bonded, if one lay among the held atoms, or if it stood over 6 Å above the starting top. DFT calculated 20 of them and relaxed 4, with PET-MAD-S choosing the optimiser's steps. DFT ranked them without spin, apart from the few that had a search for lower states. The lowest in this cell needn't be the real surface's form, nor one that it can reach.", "known_errors": "This kind's check against measurements passed for structures, and missed for energies and levels. In r²SCAN+rVV10, 25 bond lengths of adatoms on metals, Si and Ge were off by a mean 1.3% (0.03 Å), and the commonest site was right in all 30 layers, though for I on Ni(100) the lowest structure was a rebuilt one, and not the measured overlayer. It overbound H, O, Cl and I on metals by a mean 12% of the bond to the free atom (0.41 eV in 14 cases, against a mark of 8%), and by 28% in the four with a halogen. On those 14, rev-vdW-DF2 erred by 12% and RPBE by 5%. They take the lowest calculated coverage, which can be below the measured one. In r²SCAN+rVV10, eight changes of a work function, ionisation energy or electron affinity were off by a mean 38% (0.51 eV, against a mark of 25%), and 11 of 12 measured signs were right. The largest error was 87% (2.6 eV), for O on diamond, where the search found a rebuilt layer that the real surface needn't have. Against nine measured enthalpies of reactions among main-group gases, the bare electronic energies were off by a mean 2% (0.16 eV) in r²SCAN+rVV10, 8% in RPBE, 5% in rev-vdW-DF2 and 2% in HSE06. Against four of tungsten's fluorides, which also lack spin–orbit coupling, r²SCAN+rVV10 overbound by a mean 7% (0.9 eV). Removal energies haven't been checked against measurements, and aren't etch rates. They can jump by several eV between coverages, with how well the hole heals. Of about 1,600 whose remaining atoms another calculation also reached, a fifth were over 10% lower with the rest in its lowest known form. RPBE's removal energies can be far below the others'. In one test each on Si, TiN and HfO₂, relaxing the slabs in RPBE at its own volume raised them by 1, 5 and 19% (up to 0.65 eV), which closed under a fifth of that difference. A second search, twice as hard and from another seed, ended over 0.05 eV a cell above or below the first in 3 of 78 plain overlayers, and in 33 of 76 rebuilt layers. Those 33 differed by a median 3% of the mean reaction energy (0.04 eV), and four by over 10%. On the same structures and one k-point, VASP differed from our DFT code by a mean 0.7% in both 173 reaction energies (0.01 eV) and 100 removal energies (0.03 eV). Lower structures can still have been missed. A rebuilt layer's shift of levels depends on the structure that its search ended in, which all the methods share. In 76 such layers a second search moved it by a mean 22% (0.24 eV) in r²SCAN+rVV10, and by up to 2 eV, with a change of sign. It moved 78 plain overlayers' shifts by a mean 4%, and seven of those by 0.05 to 0.5 eV.", "lowest_structure_in_r²SCAN+rVV10": "Back bonds broken in the cell: 34. Added atoms that lie beneath a neighbour: 1. Atoms other than H, N, O, S and halogens that lie over 1.2 Å from the starting places that they best match: 8 Al (up to 2.0 Å). With so many moved, another matching of the atoms could give far fewer broken and new bonds. New bonds among the surface's own atoms: 4 Al–Al.", "reaction_energies_eV (negative is downhill)": [{"reaction": "1/2 O₂(g) → O(surface)", "mean_from_the_starting_surface": {"r²SCAN+rVV10": -4.94, "RPBE": -4.23, "rev-vdW-DF2": -4.81}, "methods_on_its_sign": "they agree", "mean_from_8_to_12_in_the_cell": {"r²SCAN+rVV10": -5.19, "RPBE": -4.35, "rev-vdW-DF2": -5.01}}, {"reaction": "O(g) → O(surface)", "mean_from_the_starting_surface": {"r²SCAN+rVV10": -7.77, "RPBE": -7.13, "rev-vdW-DF2": -7.89}, "methods_on_its_sign": "they agree"}, {"reaction": "H₂O(g) → O(surface) + H₂(g)", "mean_from_the_starting_surface": {"r²SCAN+rVV10": -2.46, "RPBE": -1.87, "rev-vdW-DF2": -2.39}, "methods_on_its_sign": "they agree"}], "taking_off_an_atom": {"about": "The energy to take one atom of the surface into the gas, alone or with ligands from within 5 Å. PET-MAD-S ranked up to 12 unlike atoms that have enough within that reach, mostly with only their own and the nearest others, and DFT relaxed what the easiest of those left behind. That had no further search, so each value is an upper bound on its reaction's energy in this cell. A lone atom was taken from a modified site. Bonds and moves are net changes, since a like atom can drop into the hole. Only these products were tried.", "from_this_surface": [{"leaves_as": "Al(g)", "its_unpaired_electrons_in_r²SCAN+rVV10": 1, "energy_eV": {"r²SCAN+rVV10": 4.92, "RPBE": 4.15, "rev-vdW-DF2": 4.59}, "methods_on_the_sign": "they agree", "bonds_cut": {"Al–Al": 5, "Al–O": 2}, "atoms_tried": 8, "largest_move_of_the_rest_Å": 0.6}, {"leaves_as": "AlO(g)", "its_unpaired_electrons_in_r²SCAN+rVV10": 1, "energy_eV": {"r²SCAN+rVV10": 7.11, "RPBE": 5.57, "rev-vdW-DF2": 6.35}, "methods_on_the_sign": "they agree", "bonds_cut": {"Al–Al": 9, "Al–O": 3}, "its_ligands": "It had none of its 1 ligand, and took 1 from other atoms.", "atoms_tried": 12, "largest_move_of_the_rest_Å": 0.29}], "from_the_starting_surface": [{"leaves_as": "Al(g)", "its_unpaired_electrons_in_r²SCAN+rVV10": 1, "energy_eV": {"r²SCAN+rVV10": 4.15, "RPBE": 3.53, "rev-vdW-DF2": 3.69}, "methods_on_the_sign": "they agree", "bonds_cut": {"Al–Al": 8}, "atoms_tried": 1, "largest_move_of_the_rest_Å": 0.09}]}, "the_modified_layer": {"about": "All in r²SCAN+rVV10, as means over each group. For the surface's own atoms, two numbers are the values before and after the modification. Bonds are judged by distance. A back bond joins two of the starting surface's atoms, other than H and terminal groups, and counts as broken once it's 25% longer or another atom has gone into it. ICOHP (more negative for a stronger covalent bond, and not a bond energy) and the bond order ICOBI come from our DFT code's own, still provisional projection, and compare only between bonds of the same elements. Bader's charges are left out where their basins are in doubt. Löwdin's depend on the projection, and show only trends.", "added_atoms": [{"atoms": "11 O, bonded to 3 Al", "height_over_those_Å": 0.52, "Bader_charge_e": -1.78, "Löwdin_charge_e": -0.82, "O–Al": {"length_Å": 1.853, "range_Å": [1.8, 1.92], "ICOHP_eV": -5.24, "ICOBI": 0.52}}, {"atoms": "1 O, bonded to 3 Al, with at least one of those over 0.6 Å above it", "height_over_those_Å": 0.15, "Bader_charge_e": -1.82, "Löwdin_charge_e": -0.83, "O–Al": {"length_Å": 1.822, "ICOHP_eV": -5.11, "ICOBI": 0.46}}], "lowest_and_highest_added_atom_over_the_starting_top_Å": [-0.25, 1.12], "mean_distance_to_the_nearest_like_added_atom_Å": {"O": 2.67}, "the_surface's_atoms": [{"atoms": "1 Al, bonded to 1 O of the added atoms", "rise_Å": -0.02, "Bader_charge_e": [0.01, 0.57], "change_of_Löwdin_charge_e": 0.32, "back_bonds_an_atom": {"before": 12.0, "kept": 11.0, "broken": 1.0}, "kept_back_bonds": {"to": "Al", "length_Å": [2.834, 2.919], "ICOHP_eV": [-1.67, -1.5], "ICOBI": [0.237, 0.201]}}, {"atoms": "5 Al, bonded to 2 O of the added atoms", "rise_Å": 0.47, "Bader_charge_e": [0.0, null], "change_of_Löwdin_charge_e": 0.7, "back_bonds_an_atom": {"before": 8.0, "kept": 5.6, "broken": 2.4, "new": {"Al": 0.6}}, "kept_back_bonds": {"to": "Al", "length_Å": [2.834, 2.954], "ICOHP_eV": [-2.21, -1.62], "ICOBI": [0.34, 0.237]}}, {"atoms": "7 Al, bonded to 3 O of the added atoms", "rise_Å": 0.45, "Bader_charge_e": [0.0, 2.04], "change_of_Löwdin_charge_e": 1.01, "back_bonds_an_atom": {"before": 8.0, "kept": 5.4, "broken": 2.6, "new": {"Al": 0.1}}, "kept_back_bonds": {"to": "Al", "length_Å": [2.834, 2.985], "ICOHP_eV": [-2.2, -1.19], "ICOBI": [0.339, 0.15]}}, {"atoms": "1 Al, bonded to 4 O of the added atoms", "rise_Å": 0.75, "Bader_charge_e": [0.0, 2.44], "change_of_Löwdin_charge_e": 1.17, "back_bonds_an_atom": {"before": 8.0, "kept": 3.0, "broken": 5.0}, "kept_back_bonds": {"to": "Al", "length_Å": [2.833, 2.744], "ICOHP_eV": [-2.23, -1.48], "ICOBI": [0.343, 0.155]}}], "broken_back_bonds_in_the_cell": 34}, "levels_eV": {"work_function_before_and_after": {"r²SCAN+rVV10": [4.42, 3.82], "RPBE": [4.24, 3.67], "rev-vdW-DF2": [4.44, 3.99]}, "its_change": {"r²SCAN+rVV10": -0.6, "RPBE": -0.57, "rev-vdW-DF2": -0.45}}, "other_structures": {"others_that_r²SCAN+rVV10_relaxed_to_within_0.01_to_0.2_eV_a_cell": 2}, "structure": {"about": "Relaxed in r²SCAN+rVV10, in Cartesian Å, and without its 48 deepest atoms.", "cell": [[11.281, 0.0, 0.0], [0.0, 11.281, 0.0], [0.0, 0.0, 27.0]], "added": ["O 10.58 1.41 11.17", "O 10.58 4.23 11.17", "O 1.56 9.95 11.13", "O 1.56 6.97 11.13", "O 7.06 4.39 11.08", "O 7.06 1.25 11.08", "O 4.34 5.71 11.02", "O 4.34 11.21 11.02", "O 1.77 4.18 11.01", "O 1.77 1.46 11.01", "O 4.48 2.82 10.96", "O 8.67 2.82 9.80"], "others": ["Al 0.49 2.82 10.80", "Al 0.56 5.50 10.66", "Al 0.56 0.14 10.66", "Al 6.14 5.91 10.55", "Al 6.14 11.02 10.55", "Al 0.68 8.46 10.51", "Al 3.31 7.14 10.50", "Al 3.31 9.78 10.50", "Al 8.89 4.49 10.49", "Al 8.89 1.15 10.49", "Al 6.30 2.82 10.49", "Al 6.96 8.46 10.40", "Al 3.46 4.24 10.38", "Al 3.46 1.41 10.38", "Al 9.54 9.83 10.02", "Al 9.54 7.10 10.02", "Al 2.75 8.46 8.05", "Al 5.60 8.46 8.02", "Al 2.85 5.68 8.01", "Al 2.85 11.25 8.01", "Al 0.01 11.25 8.00", "Al 0.01 5.67 8.00", "Al 8.50 2.82 7.98", "Al 2.91 2.82 7.97", "Al 0.15 2.82 7.97", "Al 8.38 8.46 7.96", "Al 8.47 11.25 7.96", "Al 8.47 5.67 7.96", "Al 11.21 8.46 7.95", "Al 5.69 5.63 7.90", "Al 5.69 0.01 7.90", "Al 5.70 2.82 7.89"]}, "run_times": ["r²SCAN+rVV10 relaxation of the starting surface in our DFT code, with other functionals' single points (80 atoms): 483 s on 16 vCPUs (AMD EPYC).", "r²SCAN+rVV10 relaxations of a gas in our DFT code, with other functionals' single points, 6 runs (1 to 3 atoms): 29 to 1,029 s each on 8 vCPUs (AMD EPYC).", "relaxations with the treatment undone, on the learned potential PET-MAD-S (1.6): 53 s on 32 vCPUs (AMD EPYC 9755).", "r²SCAN+rVV10 relaxations of the surfaces that products leave behind, in our DFT code, with other functionals' single points, 2 runs (79 to 91 atoms): 446 to 1,565 s each on 32 vCPUs (Intel Xeon).", "basin hopping on the learned potentials PET-MAD-XS and PET-MAD-S (1.6), 2 runs (92 atoms): 1,696 to 1,761 s each on 16 vCPUs (AMD EPYC).", "random changes to structures, with no calculation: 6 s on 4 vCPUs (Intel Xeon).", "relaxations with a learned potential, and not DFT, 2 runs (92 atoms): 2 to 20 s each on one shared H100.", "r²SCAN+rVV10 relaxations of a coverage's candidates in our DFT code, with other functionals' single points (92 atoms): 2,333 s on 32 vCPUs (Intel Xeon)."]}